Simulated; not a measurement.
{"property": "hyperfine couplings of a paramagnetic defect, as ESR and ENDOR would see them", "host": "zinc-blende GaAs", "formula": "GaAs", "defect": "Si on a site of Ga next to an interstitial H", "symbol": "Si_Ga–H_i", "charge": 1, "spin_S": "1/2", "method": "Every coupling is calculated by DFT, and not measured, in the plane-wave PAW program VASP 6.6.1 (a patched build), with the tensors as in Szász, Hornos, Marsman and Gali (Phys. Rev. B 88, 075202). Each is under its method's name: the screened hybrid HSE06; DD-PBE0, an unscreened hybrid with a share of 1/ε∞ = 0.086 of exact exchange (with ε∞ from r²SCAN in our DFT code); the meta-GGA r²SCAN; or the GGA PBEsol. With less exact exchange a trapped carrier tends to spread further. The cell has 216 sites, on r²SCAN's lattice from our DFT code, with one mean-value k-point, a cutoff of 400 eV and the PAW files As_GW, Ga_GW, H and Si_GW. The starting structure and the spin came from an earlier search over sites, shapes and spins, in r²SCAN and HSE06 in our DFT code. HSE06 relaxed it at that spin, aiming at forces under 0.05 eV/Å. Each method was then made self-consistent at that one structure and spin, from HSE06's orbitals. To show the one k-point's error, which is probably smaller in the hybrids, PBEsol was also run on a 2×2×2 Monkhorst–Pack mesh. It leaves out the frozen core's polarisation at As, Ga and Si. No quadrupole coupling is given for Ga, as the field gradient there depends too much on the PAW file or on spin–orbit coupling. The calculation is scalar-relativistic, with no spin–orbit coupling, and so has no g shift and no orbital term. It has no vibrations either. Nuclear spins, moments and abundances are from EasySpin's table, after Stone (IAEA INDC(NDS)-0658 and 0650).", "lab_check": "For nuclei other than transition-metal guests' own, the method passed its check against 73 measured couplings of 45 centres: HSE06's median error in a coupling's size was 7%, with 65 within 30%. DD-PBE0's was 7%, r²SCAN's 10% and PBEsol's 19%. HSE06's median error in 16 measured quadrupole couplings' sizes was 8%, and 58 of 71 centres had the point group of their source's model. Signs weren't checked, and many of the measured values were read from abstracts or from others' tables. Another 8 measured centres have no finished calculation.", "known_error": "In tests in HSE06 on a few centres, the largest coupling of the atom with the most spin changed by up to 7% in a cell twice as large (5 centres, in SiC, AlN, Si₃N₄ and HfO₂), by up to 3% with a higher cutoff and finer grids (9 centres), and by under 1% when relaxed further (10). In the first two of those tests, weaker couplings changed by up to 11% and 6%. All of those were at the Γ point. For five more centres in smaller cells of InGaZnO₄, In₂O₃ and ZnO, three of them at a mean-value point, the higher cutoff and finer grids changed none by over 4%. In narrower gaps the spin reaches further, and the errors are larger: for Se⁺ in Si, in PBEsol, 512 sites on a mesh changed the nearest Si's coupling by about 20%, and a weaker one by over a factor of two. Each PAW file was tested on a few small radicals or free ions, against all-electron X2C in PySCF in the same functional, with the coupling's operator by our own code. Each isotope below has VASP's error in a for the worst test with s-like spin, and for the worst with pure p or d spin, whose a comes from polarisation alone, where there was such a test. Those errors are percentages of the all-electron HSE06 value, and a positive one lies on the side away from zero. With p or d spin, much of r²SCAN's and PBEsol's difference from HSE06 in a is this error in the core's treatment, so b and the atoms' spins compare the functionals more fairly. The field gradients weren't tested in that way. Quadrupole couplings of B, Zn, Ga, Ge and In may be somewhat off. Searching 61 defects again, with three times the random moves, found a lower state at 7 of their 183 stable charges (4%).", "definitions": "Couplings are for H = S·A·I, with the state's whole spin S, and include the sign of the isotope's magnetic moment. The isotropic part a is the contact term. The axial part b is half of the dipolar principal value of largest size, so an axial tensor has a + 2b along its axis and a − b across it. At g = 2, 28.0 MHz splits a line by 1 mT. Vzz is the electric field gradient's principal value of largest size, and η is |Vxx − Vyy|/|Vzz|. In the methods other than HSE06, b and Vzz are from the principal values whose axes lie nearest to HSE06's. An atom's spin is the net spin, in electrons, of all the space that is nearer to it than to any other atom, so a vacancy's is shared among its neighbours. The parts by angular momentum are those within its PAW sphere, which misses much of a diffuse orbital and can take in some of a neighbour's. Places are in Å from the defect's middle. They and the axes are in the Cartesian frame of the primitive cell below. A small v is a vacancy.", "notes": ["In the search this charge was never the lowest, at any Fermi level in the gap, so it would be seen only out of equilibrium, as after light or irradiation."], "structure_in_HSE06": {"in_words": "One H lies between the sites, with 1 Si at 1.54 Å and 1 As at 1.86 Å. One Si lies 0.39 Å from a 4-fold site of Ga, with 1 H at 1.54 Å and 3 As at 2.36 Å. Those two atoms are 1.54 Å apart.", "atoms_as_element_x_y_z_spin": ["H 0.45 0.44 0.45 0.14", "Si -0.45 -0.44 -0.45 0.13", "As 1.51 1.53 1.51 0.47", "As -1.69 -1.68 1.13 0.02", "As 1.13 -1.68 -1.69 0.02", "As -1.69 1.14 -1.69 0.02", "Ga 2.71 -0.22 2.71 0.00", "Ga -0.23 2.72 2.71 0.00", "Ga 2.71 2.72 -0.23 0.00"]}, "spin_on_all_atoms_by_element": {"HSE06": {"As": 0.64, "Ga": 0.09, "H": 0.14, "Si": 0.13}, "DD-PBE0": {"As": 0.62, "Ga": 0.11, "H": 0.13, "Si": 0.13}, "r²SCAN": {"As": 0.63, "Ga": 0.1, "H": 0.13, "Si": 0.14}, "PBEsol": {"As": 0.61, "Ga": 0.14, "H": 0.13, "Si": 0.12}, "PBEsol on the mesh": {"As": 0.61, "Ga": 0.14, "H": 0.13, "Si": 0.12}}, "isotopes": {"²⁹Si": {"I": "1/2", "γ/2π_MHz/T": -8.465, "natural_abundance_percent": 4.6832, "tests_on_radicals": {"with s-like spin": {"all_electron_a_in_HSE06_MHz": -416, "VASP's_error_percent": {"HSE06": 1, "r²SCAN": -5, "PBEsol": 2}}, "with pure p spin": {"all_electron_a_in_HSE06_MHz": -145, "VASP's_error_percent": {"HSE06": 3, "r²SCAN": -15, "PBEsol": 8}}, "VASP's_error_in_b_in_HSE06_percent": -1}}, "¹H": {"I": "1/2", "γ/2π_MHz/T": 42.577, "natural_abundance_percent": 99.9885, "tests_on_radicals": {"with s-like spin": {"all_electron_a_in_HSE06_MHz": 1440, "VASP's_error_percent": {"HSE06": 0, "r²SCAN": 1, "PBEsol": 0}}}}, "⁷⁵As": {"I": "3/2", "γ/2π_MHz/T": 7.315, "Q_barn": 0.314, "natural_abundance_percent": 100.0, "tests_on_radicals": {"with s-like spin": {"all_electron_a_in_HSE06_MHz": 1127, "VASP's_error_percent": {"HSE06": 2, "r²SCAN": -3, "PBEsol": 3}}, "with pure p spin": {"all_electron_a_in_HSE06_MHz": -25.0, "VASP's_error_percent": {"HSE06": 43, "r²SCAN": 218, "PBEsol": -30}}, "VASP's_error_in_b_in_HSE06_percent": 1}}, "⁶⁹Ga": {"I": "3/2", "γ/2π_MHz/T": 10.248, "Q_barn": 0.171, "natural_abundance_percent": 60.108, "tests_on_radicals": {"with s-like spin": {"all_electron_a_in_HSE06_MHz": 1783, "VASP's_error_percent": {"HSE06": 1, "r²SCAN": -4, "PBEsol": 1}}, "with pure p spin": {"all_electron_a_in_HSE06_MHz": -310, "VASP's_error_percent": {"HSE06": 6, "r²SCAN": 39, "PBEsol": 2}}, "VASP's_error_in_b_in_HSE06_percent": 3}}}, "about_the_shells": "No symmetry was imposed on the runs. The approximate point group has those of the crystal's operations that keep the nearby atoms within 0.07 Å (0.2 Å in a flexible network, if its bonds match), and the main spins and their couplings within 15%, in HSE06 or on a mesh if one was run. Spins and tensors are averaged over it, since the supercell and its k-point often have less symmetry than the defect. Where they split like nuclei by more than that, the group found is too low. A shell is the nuclei of one element that lie about as far from the defect's middle and whose principal values match within about 5% of the largest, by symmetry or by chance. Its values are their mean, and its place, neighbours and axis are those of one of them. Only the defect's own atoms, those with the most spin and the most strongly coupled are given, and none that lies nearly as close to the defect's image in the next cell. The values are for one frozen structure, whose spin can be gathered on fewer atoms than ESR finds. A real centre that hops or tunnels between like distortions shows their average, and one on another of the host's sites may differ.", "approximate_point_group": "C3v", "shells": [{"nucleus": "²⁹Si", "count": 1, "role": "the defect's own", "place_Å": "-0.45 -0.44 -0.45", "from_the_nearest_atom_with_the_most_spin_Å": 3.4, "neighbours": "1 H at 1.54 Å and 3 As at 2.36 Å", "spin_on_each_atom": {"HSE06": 0.132, "DD-PBE0": 0.129, "r²SCAN": 0.138, "PBEsol": 0.124, "PBEsol on the mesh": 0.125}, "spin_in_its_sphere_in_HSE06": {"s": 0.027, "p": 0.082, "d": 0.001}, "isotropic_a_MHz": {"HSE06": -237, "DD-PBE0": -226, "r²SCAN": -254, "PBEsol": -224, "PBEsol on the mesh": -222}, "axial_b_MHz": {"HSE06": -27.0, "DD-PBE0": -25.7, "r²SCAN": -27.2, "PBEsol": -23.9, "PBEsol on the mesh": -24.1}, "principal_values_in_HSE06_MHz": [-291, -210, -210], "axis_of_b_in_HSE06": "0.58 0.58 0.58"}, {"nucleus": "¹H", "count": 1, "role": "the defect's own", "place_Å": "0.45 0.44 0.45", "from_the_nearest_atom_with_the_most_spin_Å": 1.86, "neighbours": "1 Si at 1.54 Å and 1 As at 1.86 Å", "spin_on_each_atom": {"HSE06": 0.136, "DD-PBE0": 0.133, "r²SCAN": 0.134, "PBEsol": 0.129, "PBEsol on the mesh": 0.129}, "spin_in_its_sphere_in_HSE06": {"s": -0.01, "p": 0.012}, "isotropic_a_MHz": {"HSE06": -42.0, "DD-PBE0": -25.5, "r²SCAN": -42.0, "PBEsol": -4.79, "PBEsol on the mesh": -4.02}, "axial_b_MHz": {"HSE06": 21.8, "DD-PBE0": 19.9, "r²SCAN": 21.6, "PBEsol": 18.0, "PBEsol on the mesh": 18.0}, "principal_values_in_HSE06_MHz": [-63.8, -63.8, 1.48], "axis_of_b_in_HSE06": "0.58 0.58 0.58"}, {"nucleus": "⁷⁵As", "count": 1, "role": "the one with the most spin in HSE06", "place_Å": "1.51 1.53 1.51", "neighbours": "1 H at 1.86 Å and 3 Ga at 2.43 Å", "spin_on_each_atom": {"HSE06": 0.467, "DD-PBE0": 0.431, "r²SCAN": 0.454, "PBEsol": 0.391, "PBEsol on the mesh": 0.393}, "spin_in_its_sphere_in_HSE06": {"s": 0.012, "p": 0.287, "d": -0.001}, "isotropic_a_MHz": {"HSE06": 160, "DD-PBE0": 106, "r²SCAN": 150, "PBEsol": 110, "PBEsol on the mesh": 103}, "axial_b_MHz": {"HSE06": 192, "DD-PBE0": 179, "r²SCAN": 190, "PBEsol": 163, "PBEsol on the mesh": 163}, "principal_values_in_HSE06_MHz": [545, -32.9, -32.9], "axis_of_b_in_HSE06": "0.58 0.58 0.58", "quadrupole_coupling_eQVzz/h_MHz": {"HSE06": 106, "DD-PBE0": 98.5, "r²SCAN": 98.1, "PBEsol": 91.4, "PBEsol on the mesh": 90.3}, "η_in_HSE06": 0.0}, {"nucleus": "⁷⁵As", "count": 3, "place_Å": "4.09 1.22 4.09", "from_the_nearest_atom_with_the_most_spin_Å": 3.66, "neighbours": "4 Ga at 2.43 to 2.46 Å", "spin_on_each_atom": {"HSE06": 0.021, "DD-PBE0": 0.022, "r²SCAN": 0.02, "PBEsol": 0.024, "PBEsol on the mesh": 0.023}, "spin_in_its_sphere_in_HSE06": {"s": 0.002, "p": 0.009, "d": 0.001}, "isotropic_a_MHz": {"HSE06": 44.0, "DD-PBE0": 41.8, "r²SCAN": 45.9, "PBEsol": 41.3, "PBEsol on the mesh": 39.5}, "axial_b_MHz": {"HSE06": 6.4, "DD-PBE0": 6.54, "r²SCAN": 6.45, "PBEsol": 6.54, "PBEsol on the mesh": 6.56}, "principal_values_in_HSE06_MHz": [56.8, 38.4, 36.8], "axis_of_b_in_HSE06": "0.66 0.35 0.66", "quadrupole_coupling_eQVzz/h_MHz": {"HSE06": -7.43, "DD-PBE0": -6.59, "r²SCAN": -7.58, "PBEsol": -5.88, "PBEsol on the mesh": -6.29}, "η_in_HSE06": 0.22}, {"nucleus": "⁶⁹Ga", "count": 3, "place_Å": "5.49 5.50 -0.22", "from_the_nearest_atom_with_the_most_spin_Å": 5.88, "neighbours": "4 As at 2.44 to 2.46 Å", "spin_on_each_atom": {"HSE06": 0.012, "DD-PBE0": 0.013, "r²SCAN": 0.013, "PBEsol": 0.014, "PBEsol on the mesh": 0.013}, "spin_in_its_sphere_in_HSE06": {"s": 0.003, "p": 0.008, "d": 0.001}, "isotropic_a_MHz": {"HSE06": 43.2, "DD-PBE0": 47.9, "r²SCAN": 46.8, "PBEsol": 54.5, "PBEsol on the mesh": 52.3}, "axial_b_MHz": {"HSE06": 3.52, "DD-PBE0": 3.59, "r²SCAN": 3.85, "PBEsol": 3.56, "PBEsol on the mesh": 3.57}, "principal_values_in_HSE06_MHz": [50.2, 39.8, 39.5], "axis_of_b_in_HSE06": "-0.53 -0.53 0.66"}, {"nucleus": "⁶⁹Ga", "count": 3, "place_Å": "2.71 2.72 -0.23", "from_the_nearest_atom_with_the_most_spin_Å": 2.43, "neighbours": "4 As at 2.43 to 2.45 Å", "spin_on_each_atom": {"HSE06": 0.003, "DD-PBE0": 0.005, "r²SCAN": 0.002, "PBEsol": 0.008, "PBEsol on the mesh": 0.008}, "spin_in_its_sphere_in_HSE06": {"s": -0.003, "p": -0.009, "d": 0.008}, "isotropic_a_MHz": {"HSE06": -41.1, "DD-PBE0": -33.1, "r²SCAN": -30.6, "PBEsol": -26.0, "PBEsol on the mesh": -23.8}, "axial_b_MHz": {"HSE06": -1.4, "DD-PBE0": -0.99, "r²SCAN": -1.83, "PBEsol": -0.66, "PBEsol on the mesh": -0.7}, "principal_values_in_HSE06_MHz": [-43.9, -39.9, -39.5], "axis_of_b_in_HSE06": "-0.46 -0.46 0.76"}, {"nucleus": "⁶⁹Ga", "count": 3, "place_Å": "-3.12 -3.11 -0.28", "from_the_nearest_atom_with_the_most_spin_Å": 6.8, "neighbours": "4 As at 2.44 to 2.46 Å", "spin_on_each_atom": {"HSE06": 0.008, "DD-PBE0": 0.008, "r²SCAN": 0.008, "PBEsol": 0.009, "PBEsol on the mesh": 0.009}, "spin_in_its_sphere_in_HSE06": {"s": 0.002, "p": 0.003, "d": 0.001}, "isotropic_a_MHz": {"HSE06": 26.7, "DD-PBE0": 28.8, "r²SCAN": 30.9, "PBEsol": 30.9, "PBEsol on the mesh": 27.5}, "axial_b_MHz": {"HSE06": 1.65, "DD-PBE0": 1.66, "r²SCAN": 1.83, "PBEsol": 1.62, "PBEsol on the mesh": 1.61}, "principal_values_in_HSE06_MHz": [30.0, 25.3, 24.7], "axis_of_b_in_HSE06": "0.47 0.47 0.75"}, {"nucleus": "⁷⁵As", "count": 3, "place_Å": "-4.49 1.20 -4.50", "from_the_nearest_atom_with_the_most_spin_Å": 8.5, "neighbours": "4 Ga at 2.44 to 2.45 Å", "spin_on_each_atom": {"HSE06": 0.007, "DD-PBE0": 0.008, "r²SCAN": 0.008, "PBEsol": 0.009, "PBEsol on the mesh": 0.009}, "spin_in_its_sphere_in_HSE06": {"p": 0.004}, "isotropic_a_MHz": {"HSE06": 14.7, "DD-PBE0": 16.4, "r²SCAN": 17.3, "PBEsol": 20.0, "PBEsol on the mesh": 17.4}, "axial_b_MHz": {"HSE06": 2.28, "DD-PBE0": 2.5, "r²SCAN": 2.59, "PBEsol": 2.68, "PBEsol on the mesh": 2.84}, "principal_values_in_HSE06_MHz": [19.2, 12.5, 12.3], "axis_of_b_in_HSE06": "0.61 -0.52 0.61", "quadrupole_coupling_eQVzz/h_MHz": {"HSE06": 7.32, "DD-PBE0": 7.03, "r²SCAN": 6.94, "PBEsol": 6.7, "PBEsol on the mesh": 5.37}, "η_in_HSE06": 0.81}], "agreement_between_methods": {"about": "Each is against HSE06. The overlap is 1 − Σ|s − s′|/Σ(|s| + |s′|) over all atoms, and is 1 where their spins are the same. The counts and the mean are over the shells above that have a principal value of 5 MHz or more in HSE06, and the mean is of the changes' sizes, in the principal value whose axis lies nearest to that of HSE06's largest.", "DD-PBE0": {"overlap_of_the_atoms'_spins": 0.96, "shells_with_the_same_sign_of_a": "8 of 8", "same_strongest_shell": true, "mean_change_in_the_largest_principal_value_percent": 12}, "r²SCAN": {"overlap_of_the_atoms'_spins": 0.97, "shells_with_the_same_sign_of_a": "8 of 8", "same_strongest_shell": true, "mean_change_in_the_largest_principal_value_percent": 9}, "PBEsol": {"overlap_of_the_atoms'_spins": 0.91, "shells_with_the_same_sign_of_a": "8 of 8", "same_strongest_shell": true, "mean_change_in_the_largest_principal_value_percent": 25}}, "host_crystal": {"space_group": "F-43m", "primitive_cell_Å": ["2.8340 -2.8341 0.0000", "-2.8340 0.0000 -2.8340", "2.8340 2.8341 0.0000"], "supercell_matrix": [[3, 6, 3], [3, 0, 3], [3, 0, -3]], "nearest_image_Å": 17}, "run_times": ["a rough start in PBEsol or PBEsol+U, an HSE06 relaxation, and the couplings in HSE06 and then in the three other methods, and in PBEsol on a mesh, in VASP (217 atoms): 6,768 s on 32 vCPUs (Intel Xeon)."]}